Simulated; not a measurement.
{"fragment": "SiOC(CH3)(CHC(CH3)(O))", "formula": "SiC5H7O2", "face": "NiSi(111)", "about": "Part of a network of reactions for the thermal atomic layer deposition of NiSi on itself. The slab was cut from the crystal at rev-vdW-DF2's lattice (a = 5.156, b = 3.364, c = 5.600 Å), and is 8.2 Å thick, with its lowest 57% of atoms held and Ni and Si outermost. In rev-vdW-DF2 it had the lowest surface energy, by only 1 to 3%, of 39 endings of 9 low-index faces that aren't polar, each in its smallest cell, at chemical potentials midway between those of the film's equilibria with its two neighbouring solids. In rev-vdW-DF2's tests of this slab with Cl, CO and an adatom, a finer k-mesh than the energies' moved an energy of adsorption by up to 0.01 eV (0.8%), a wider cell (where the site was the same) by 0.009 eV (0.7%), and more held layers by 0.03 eV (2.3%), where the percentages are of those energies' mean size.", "method": "Plane-wave PAW DFT. rev-vdW-DF2 made the structures and vibrations, from starts that learned potentials proposed, and r²SCAN+rVV10, optB88-vdW and RPBE are single points on those structures. optB88-vdW is close kin to rev-vdW-DF2, so their agreement shows little, and RPBE has no dispersion, so it binds large fragments too weakly. A star marks what is adsorbed. Each fragment is alone in its cell on a clean face, where a film that grows is crowded and rough. Energies are electronic, with no zero-point energy unless they say so. The slab is Ni42Si48, with its lowest 51 atoms held, in a cell of 1.16 nm² by 27.5 Å, with a dipole correction. Its k-mesh is 2×2 shifted for structures and 3×3 shifted for energies, which are extrapolated from a Gaussian smearing of 0.2 eV. Each energy had a search for lower electronic states. rev-vdW-DF2's also tested for a magnet, and the other methods have spin only where it found one. Free molecules and solids were relaxed in rev-vdW-DF2 too, in cells and meshes of their own, and each method has one cutoff for them and the slab. Atoms count as bonded within 1.22 times the sum of their covalent radii plus 0.1 Å, and hollows of different stacking aren't told apart. Wavenumbers are with the slab held still, so by the reduced mass the stretch of a bond to one of its atoms is too low, by up to about half where that atom is much the lighter.", "search": "The learned potential PET-MAD relaxed 112 starts, which were made by docking it at random sites. It then tried 96 changes to the lowest. Another learned potential relaxed 144 more starts. DFT relaxed 5 of the proposed structures.", "known_errors": ["Against 9 binding energies of H, O and small molecules on Ru, Rh and Ir, derived from measurements, the mean absolute error was 0.33 eV (29% of the mean size) in rev-vdW-DF2, 0.49 (43%) in r²SCAN+rVV10, 0.33 (29%) in optB88-vdW and 0.29 (25%) in RPBE. In rev-vdW-DF2, all of them were too strong. RPBE's error is mostly that of NH₃ and two alkanes, which it binds too weakly or not at all. In rev-vdW-DF2, 7 differences between them of over 0.2 eV (0.61 on average) were 25% off, and 100% had the right sign. So rev-vdW-DF2 missed our pass mark (0.2 eV and 25%, with differences under 50% off and 85% right in sign). Trends between faces are barely tested. No measured case had a halogen, a precursor or a large ligand, or was on Mo or a compound.", "A random 75 early fragments were searched again, about three times as hard and from another seed. In rev-vdW-DF2 that found a state over 0.1 eV lower (3% of a mean formation energy) in 6 of them, by at most 0.8 eV. The larger ones among them had had about 50 to 65 starts on PET-MAD, where later ones have 112."], "first_starts_that_became_something_else_on_PET-MAD": {"acac* + Si*": 15, "cyclo[C(CH3)CHC(CH3)OSiO]*": 9, "cyclo[C(CH3)(CHC(CH3)(O))OSi]*": 1, "SiCH(C(CH3)(O))2*": 1, "others": 2}, "formation_energy_eV": {"reaction": "5 CH4(g) + 2 H2O(g) + SiH4(g) → SiOC(CH3)(CHC(CH3)(O))* + 10.5 H2(g)", "rev-vdW-DF2": 3.0, "r²SCAN+rVV10": 3.39, "optB88-vdW": 2.86, "RPBE": 5.21, "range": "2.35 eV, 65% of their mean size (0.53 eV without RPBE)", "signs": "agree"}, "in_rev-vdW-DF2": {"bonded": "C to 1 Si; O to 1 Si; Si to 1 Ni and 3 Si", "bonds_to_the_slab_Å": {"C5–Si(s)": [1.98], "O6–Si(s)": [1.68], "Si15–Si(s)": [2.31, 2.38, 2.41], "Si15–Ni(s)": [2.52]}, "own_bonds_Å": {"C1–C5": 1.52, "C5–O6": 1.46, "C5–C7": 1.5, "C7–C9": 1.35, "C9–C10": 1.49, "C9–O14": 1.39, "O14–Si15": 1.69}, "bader_charge_e": -1.35, "bader_charges_e": {"C1": 0.03, "C5": -0.1, "O6": -1.3, "C7": -0.04, "C9": 0.45, "C10": 0.04, "O14": -1.34, "Si15": 0.78}, "work_function_eV": {"clean": 4.92, "with_it": 4.61}, "d_band_centre_of_the_bonded_atoms_when_clean_eV": -2.02, "largest_move_of_a_slab_atom_Å": 0.92, "poses_and_their_eV_above_it_on_the_structures_mesh": [["C to 1 Si; O to 1 Si; Si to 1 Ni and 3 Si", 0.0], ["C to 1 Si; O to 1 Si; Si to 2 Ni and 3 Si", 0.05], ["C to 1 Si; O to 1 Si; Si to 2 Ni and 3 Si", 0.17], ["O to 1 Si; Si to 2 Ni and 3 Si", 0.21], ["C to 1 Si; O to 1 Si; Si to 1 Ni and 3 Si", 0.26]], "structure_Å": "C1 0.00 0.00 2.61; H2 -0.82 -0.27 1.93; H3 -0.09 1.06 2.88; H4 -0.12 -0.60 3.53; C5 1.36 -0.30 1.99; O6 1.38 -1.72 1.66; C7 2.51 0.06 2.87; H8 3.16 -0.75 3.20; C9 2.82 1.32 3.25; C10 3.97 1.70 4.12; H11 4.53 0.82 4.45; H12 3.61 2.25 5.01; H13 4.65 2.38 3.58; O14 2.06 2.42 2.85; Si15 1.95 2.82 1.21; Si(s) 1.78 0.63 0.30; Si(s) 1.70 -2.11 0.06; Si(s) 0.14 3.48 -0.23; Ni(s) 3.79 1.90 -0.23; Si(s) 3.27 4.22 -0.06"}, "notes_on_the_results": {"doubts": ["It moves an atom of the slab by 0.92 Å, so it doesn't simply lie on the face as that was cut."]}, "run_times": ["a search for a fragment's poses with the learned potential PET-MAD (105 atoms): 1,551 s on 16 vCPUs (Intel Xeon).", "relaxations with a learned potential, and not DFT (105 atoms): 32 s on one shared H100.", "rev-vdW-DF2 relaxation of a slab, 6 runs (90 to 105 atoms): 40 to 435 s each on 16 vCPUs (AMD EPYC).", "rev-vdW-DF2 single point on a slab, with a search for lower electronic states, 4 runs (90 to 105 atoms): 25 to 404 s each on 16 vCPUs (AMD EPYC).", "r²SCAN+rVV10 single point on a slab, with a search for lower electronic states, 2 runs (90 to 105 atoms): 163 to 171 s each on 16 vCPUs (AMD EPYC).", "optB88-vdW single point on a slab, with a search for lower electronic states, 2 runs (90 to 105 atoms): 38 to 67 s each on 16 vCPUs (AMD EPYC).", "RPBE single point on a slab, with a search for lower electronic states, 2 runs (90 to 105 atoms): 40 to 58 s each on 16 vCPUs (AMD EPYC).", "rev-vdW-DF2 force constants of an adsorbate by finite differences in the DFT code, 3 runs (105 atoms): 515 to 940 s each on 16 vCPUs (AMD EPYC)."]}